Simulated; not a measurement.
{"formula": "CoTiO3", "space_group": "R-3", "property": "relaxed structure and ground state", "method": {"name": "BEEF-vdW", "program": "VASP 6.6.1", "in_general": "The crystal is relaxed with density functional theory in VASP, a plane-wave PAW code, using BEEF-vdW, a nonlocal van der Waals functional that was trained on molecules, solids and surfaces, with spin. DFT starts from a learned potential's guess (PET-MAD or PET-OMat) where that lies near the starting structure, and from the starting structure too where the guess goes far. A few collinear magnetic orders are tried wherever a moment survives, and the relaxation keeps the starting symmetry unless such an order lowers it. All this is at 0 K, for perfectly ordered crystals, without zero-point energy, spin–orbit coupling or a Hubbard U. VASP gives the energies, forces and stresses, and our own optimiser moves the atoms and the cell, with the stress corrected for the finite cutoff."}, "structure": {"cell": {"a": 5.103, "c": 14.053}, "sites": [["Co", "6c", 0, 0, 0.1446], ["Ti", "6c", 0, 0, 0.3556], ["O", "18f", 0.0169, 0.368, 0.9207]], "relaxed_in": "BEEF-vdW", "starting_structure": "a measured one from the Crystallography Open Database", "before_relaxation": {"space_group": "R-3", "cell": {"a": 5.065, "c": 13.92}, "sites": [["Co", "6c", 0, 0, 0.1451], ["Ti", "6c", 0, 0, 0.3535], ["O", "18f", 0.0203, 0.3777, 0.9217]]}}, "values": {"volume_Å3_per_atom": 10.57, "density_g_per_cm3": 4.87, "formation_energy_eV_per_atom": -2.118, "band_gap_eV": 0.5, "least_direct_gap_eV": 0.57, "magnetic_order": "antiferromagnetic", "net_spin_moment_μB_per_formula_unit": 0.0, "largest_atomic_spin_moment_μB": 2.47}, "measured": ["Measured at an unlisted temperature: a = 5.065 Å and c = 13.920 Å (Newnham et al., Acta Crystallographica 17, 240, 1964; COD 2310633). The relaxed volume is 2.5% larger. In the measured cell, the relaxed fractional coordinates put every atom within 0.05 Å of its measured place."], "notes_on_the_results": {"notes": ["Relaxed CoTiO₃: space group R-3, 10 atoms in the primitive cell, 10.57 Å³ per atom, 4.87 g/cm³", "Neighbours: Co has 6 O (3 at 2.05 and 3 at 2.20 Å) [CoO₆ octahedron, angles 76 to 102°]. Ti has 6 O (3 at 1.88 and 3 at 2.12 Å) [TiO₆ octahedron, uneven bonds, angles 80 to 103°]. O has 2 Ti at 1.88 and 2.12 Å and 2 Co at 2.05 and 2.20 Å. The shortest Co–Ti distance is 2.97 Å, Co–Co 3.01 Å and Ti–Ti 3.01 Å.", "Formation energy: −2.118 eV per atom, from ferromagnetic hcp Co (space group P6_3/mmc), hcp Ti (space group P6_3/mmc) and O₂ molecules.", "Magnetism: antiferromagnetic, with no net moment. Spins are parallel out to 3.01 Å, and opposed in all of the Co–Co pairs at 4.06 Å and in none at 5.10 Å. The moments within atomic spheres, whose radii are about 0.4 of each atom's shortest bond and so grow with it, are Co ±2.47, Ti ±0.05, O ±0.08 μB.", "This is the lowest state found from nine collinear starts. On the structure relaxed from parallel spins, rougher runs with fewer k-points give the states these energies in meV per Co, by the share of Co–Co pairs that are opposed: this order (none at 3.01 Å and all at 4.08 Å), −4.5; parallel, 0; 2/3 at 3.01 Å and none at 4.08 Å, +23; 2/3 at 3.01 Å and all at 4.08 Å, +25; all at 3.01 Å and none at 4.08 Å, +261. With each relaxed and with the full k-points, this state lies 5.1 meV per Co below parallel spins. The list leaves out further states, from +122 up. In the list, the state at +261 is a metal.", "Band gap (BEEF-vdW): 0.50 eV, indirect. The least direct gap is 0.57 eV. That is in the zone of the magnetic cell, which is twice as large as the crystal's primitive cell and folds its bands."]}, "run_times": {"this_calculation": ["VASP, BEEF-vdW single point, 7 runs (10 atoms): from 71 s (4×4×4 k-mesh, spin-polarised, light settings) to 3.7 min (6×6×6 k-mesh, spin-polarised) on 16 vCPUs, summing to 12 min.", "VASP, BEEF-vdW single point, 7 runs (20 atoms, spin-polarised): from 2.6 min (49 k-points, light settings) to 11 min (64 k-points, light settings) on 32 vCPUs, summing to 34 min.", "The learned potential PET-OMat, finite-difference Hessian to precondition DFT's relaxation, 2 runs: 10 s (10 atoms) and 11 s (20 atoms) on 4 vCPUs (AMD EPYC).", "VASP, BEEF-vdW relaxation (10 atoms, 98 k-points, spin-polarised, 3 steps): 3.5 min on 16 vCPUs (Intel Xeon).", "VASP, BEEF-vdW relaxation (20 atoms, 108 k-points, spin-polarised, 3 steps): 13 min on 32 vCPUs (Intel Xeon).", "VASP, BEEF-vdW single point with band energies (20 atoms, 108 k-points, bands at 145 k-points, spin-polarised): 31 min on 32 vCPUs (AMD EPYC).", "Together these used 46 vCPU-hours."]}}